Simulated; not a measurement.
{"material": "Pa-3 CoS₂(100) on Pm-3m Cu₃Au(100)", "family": "joints between two conductors", "design": {"substrate": "Cu3Au", "film": "CoS2", "fit": 1}, "method": "One abrupt interface between two stoichiometric slabs in vacuum, at 0 K, with the film strained to the substrate. Indices are on the axes of each space group's standard setting. Each crystal was relaxed beforehand in r²SCAN+rVV10 in VASP. The learned potential PET-MAD ranked its faces and endings, and with D3 chose the arrangement, and but for magnetic metals and some other magnets set the film's thinning and inner displacements and each slab's far face, which DFT holds as they are. r²SCAN+rVV10 in our DFT code (PAW, 480 eV, dipole correction) relaxed up to 6 Å on each side of the interface, and the same atoms of each slab alone, for up to three pairs of endings. The values are those of the pair with the highest work of separation less the cost of its two cuts, which is the potential's less what the bare slabs gain in DFT.", "check_against_measurements": {"summary": "The works were compared with published values for 30 pairs. The 6 pairs of solid elements, whose values rest on estimated surface energies, were 0.27 J/m² off (root mean square), but the 24 of a metal on a carbide, nitride or boride, mostly measured as liquid drops and then raised by 28% (the median by which the solid metals' calculated surface energies exceed their liquids' measured surface tensions), were 1.3 J/m² too high on average, and their differences hardly beat predicting none (1.15 against 1.26 J/m²). The work functions of 41 faces, nearly all of elements, were 0.31 eV off, and 0.11 eV too low on average. Works between other compounds, and the distance, are unchecked. About a fifth of the library was added after this comparison: most of its magnets, ordered alloys and semimetals, every crystal of over 24 atoms, and those with Pr, Nd or a noble gas.", "properties": {"work of separation": {"bar": "missed, with an error in a change of 1.18 J/m², against a bar of 0.45 and 1.44 for predicting no change", "least_change_taken_as_resolved": "1.45 J/m²"}, "contact potential": {"bar": "missed, with an error in a change of 0.41 eV, against a bar of 0.30 and 0.82 for predicting no change", "least_change_taken_as_resolved": "0.45 eV"}}}, "warnings": ["r²SCAN often makes a magnetic metal's moments too large, as it may CoS₂'s.", "Nothing tests how far the two crystals would react in time, or whether this interface could be grown. Other faces, endings or oxygen contents can give very different values."], "caution": "Some of these results are doubtful; see the notes after them.", "substrate": {"formula": "Cu3Au", "space_group": "Pm-3m", "lattice_lengths_A": [3.726, 3.726, 3.726], "face": "(100)", "cells_in_the_ending": 1, "outer_planes_before_relaxing": "Cu₂, CuAu at 1.9 Å", "on_the_relaxed_bare_face": "each element's outermost atom lies at a depth of 0.0 Å for Cu and 1.8 Å for Au", "bare_work_function_eV": 4.54}, "film": {"formula": "CoS2", "space_group": "Pa-3", "lattice_lengths_A": [5.504, 5.504, 5.504], "face": "(100)", "cells_in_the_ending": 1, "outer_planes_before_relaxing": "S₂, Co₂ at 0.6 Å, S₂ at 1.2 Å, S₂ at 2.8 Å", "on_the_relaxed_bare_face": "each element's outermost atom lies at a depth of 0.0 Å for S and 0.8 Å for Co", "note": "The lattice lengths are the unstrained crystal's, and the bare levels the strained film's.", "bare_work_function_eV": 4.31}, "fit": "1 cell of CoS₂(100) on 2 of Cu₃Au(100), with [001] along [011], in 27.8 Å² and 62 atoms; the film is strained by −4.3% and −4.3% in the plane and +4.7% along its normal", "values": {"work_of_separation_J_per_m2": 1.56, "shortest_distance_across_A": 2.3, "contact_potential_eV": -0.24}, "standard_errors": {}, "definitions": {"work_of_separation_J_per_m2": "The energy to part the interface into two relaxed slabs, with the film still strained.", "shortest_distance_across_A": "The shortest distance between an atom of the substrate and one of the film.", "contact_potential_eV": "The film's work function less the substrate's, on the bare faces that join."}, "search": ["the learned potential PET-MAD, with D3's dispersion, relaxed 32 placings of 2 pairs of endings, and has a work of separation of 1.93 J/m² for this one", "Cu₃Au ends, before relaxing and in one cell of its face, in Cu₂, CuAu at 1.9 Å", "CoS₂ ends, before relaxing and in one cell of its face, in S₂, Co₂ at 0.6 Å, S₂ at 1.2 Å, S₂ at 2.8 Å", "the potential has no spin, and was given Ni in place of Co", "in the search, magnetic CoS₂ kept its bulk's structure throughout"], "other_endings": ["in the same DFT with Cu₃Au ending in CuAu, Cu₂ at 1.9 Å, which ranks 0.23 J/m² behind: contact potential −0.61 eV and work of separation 1.32 J/m², with a bare work function of 4.91 eV for Cu₃Au and S–Cu nearest across (its joined cell's furthest atom, of Co, moved 0.12 Å)"], "bonding": "shortest distance across 2.30 Å (S–Cu, the film's atom first); contacts within 1.17 times their covalent radii and 0.7 Å of both atoms' shortest: S–Cu 14.4 per nm² at 2.30–2.41 Å, Co–Cu 7.2 per nm² at 2.57–2.58 Å", "magnetism": ["bulk CoS₂ is ferromagnetic, with 1.0 µB on Co and 1.0 µB for each formula unit, which came lowest from 6 collinear starts in VASP's r²SCAN before it was relaxed, by 59 meV for each magnetic atom; longer and non-collinear orders weren't tried, and the real crystal's may differ", "in our DFT code's spheres, which differ from VASP's, its magnetic atoms nearest the interface have 0.4 to 0.6 µB on Co, against 1.0 µB on Co at the bare face; inside the slab they have 1.0 µB on Co", "with spins started as in the bulk, the joined cell has 8.8 µB, and its parts 10.0"], "moments_of_the_structures_atoms_bohr_magnetons": [0.0, 0.0, 0.01, 0.0, 0.0, 0.0, 0.0, 0.0, 0.0, 0.0, 0.0, 0.01, 0.0, 0.0, 0.01, 0.01, 0.0, 0.0, 0.01, 0.0, 0.0, 0.0, 0.0, 0.0, 0.0, 0.0, 0.0, 0.01, 0.0, -0.0, 0.01, 0.01, -0.03, -0.03, 1.01, 1.01, -0.01, -0.01, 0.02, 0.02, 0.94, 0.94, -0.0, -0.0, 0.01, 0.01, 0.99, 0.98, 0.0, 0.0, 0.0, 0.0, 0.88, 0.88, -0.0, 0.0, -0.01, -0.0, 0.55, 0.43, -0.01, -0.01], "structure": {"cell_A": [[3.726, 3.726, 0.0], [-3.726, 3.726, 0.0], [0.0, 0.0, 40.96]], "symbols": "Cu Au Cu Cu Cu Au Cu Cu Cu Au Cu Cu Cu Au Cu Cu Cu Au Cu Cu Cu Au Cu Cu Cu Au Cu Cu Cu Au Cu Cu S S Co Co S S S S Co Co S S S S Co Co S S S S Co Co S S S S Co Co S S", "substrate_atoms": 32, "positions_from_the_learned_potential_A": [[-1.86, 5.59, 6.82], [-0.0, 7.45, 6.68], [0.0, 1.86, 8.54], [-1.86, 3.72, 8.54], [-1.86, 5.59, 10.39], [3.72, 3.73, 10.4], [0.0, 1.86, 12.24], [-1.86, 3.73, 12.24], [1.86, 1.86, 14.11], [0.0, 0.0, 14.11], [0.0, 1.86, 15.96], [-1.86, 3.73, 15.96], [1.86, 1.87, 17.8], [-3.72, 3.73, 17.81], [-0.01, 1.88, 19.66], [-1.85, 3.66, 19.65], [1.86, 5.59, 6.82], [-0.0, 3.72, 6.68], [0.0, 5.59, 8.54], [1.86, 3.72, 8.54], [1.86, 5.59, 10.39], [-0.0, 3.73, 10.4], [0.0, 5.59, 12.24], [1.86, 3.73, 12.24], [1.86, 5.59, 14.11], [0.0, 3.73, 14.11], [-0.01, 5.59, 15.96], [1.87, 3.74, 15.95], [-1.86, 1.87, 17.81], [0.01, 3.72, 17.8], [0.04, 5.59, 19.65], [1.8, 3.74, 19.65], [-1.46, 3.32, 34.28], [1.45, 4.14, 34.28], [0.41, 2.28, 33.64], [0.41, 6.0, 33.64], [-1.46, 4.96, 33.01], [3.09, 4.14, 33.01], [1.22, 6.0, 31.39], [0.41, 3.09, 31.39], [2.27, 4.14, 30.76], [-1.46, 4.14, 30.76], [-0.41, 6.0, 30.13], [0.41, 1.46, 30.13], [-1.46, 3.32, 28.51], [1.45, 4.14, 28.51], [0.41, 2.28, 27.88], [0.41, 6.0, 27.88], [-1.46, 4.96, 27.25], [3.09, 4.14, 27.25], [1.22, 6.0, 25.63], [0.41, 3.09, 25.63], [2.27, 4.14, 25.0], [-1.46, 4.14, 25.0], [-0.41, 6.0, 24.37], [0.41, 1.46, 24.37], [-1.46, 3.32, 22.75], [1.45, 4.14, 22.75], [0.41, 2.28, 22.12], [0.41, 6.0, 22.12], [-1.46, 4.96, 21.49], [3.09, 4.14, 21.49]], "relaxed_positions_A": [[-1.86, 5.59, 6.82], [-0.0, 7.45, 6.68], [0.0, 1.86, 8.54], [-1.86, 3.72, 8.54], [-1.86, 5.59, 10.39], [3.72, 3.73, 10.4], [0.0, 1.86, 12.24], [-1.86, 3.73, 12.24], [1.86, 1.86, 14.11], [0.0, 0.0, 14.11], [-0.0, 1.86, 15.96], [-1.86, 3.73, 15.96], [1.86, 1.86, 17.82], [-3.73, 3.73, 17.82], [-0.0, 1.9, 19.68], [-1.86, 3.64, 19.68], [1.86, 5.59, 6.82], [-0.0, 3.72, 6.68], [0.0, 5.59, 8.54], [1.86, 3.72, 8.54], [1.86, 5.59, 10.39], [-0.0, 3.73, 10.4], [0.0, 5.59, 12.24], [1.86, 3.73, 12.24], [1.86, 5.59, 14.11], [0.0, 3.73, 14.11], [-0.0, 5.59, 15.96], [1.87, 3.73, 15.96], [-1.87, 1.86, 17.83], [-0.0, 3.72, 17.82], [0.07, 5.58, 19.69], [1.8, 3.73, 19.68], [-1.45, 3.36, 34.24], [1.46, 4.17, 34.24], [0.41, 2.31, 33.6], [0.41, 6.04, 33.6], [-1.45, 4.99, 32.97], [3.09, 4.17, 32.97], [1.23, 6.04, 31.36], [0.41, 3.13, 31.36], [2.28, 4.17, 30.72], [-1.45, 4.17, 30.72], [-0.4, 6.04, 30.09], [0.41, 1.49, 30.09], [-1.45, 3.36, 28.47], [1.46, 4.17, 28.47], [0.41, 2.31, 27.84], [0.41, 6.04, 27.84], [-1.45, 4.99, 27.21], [3.09, 4.17, 27.21], [1.24, 6.03, 25.59], [0.4, 3.14, 25.59], [2.25, 4.16, 24.97], [-1.46, 4.15, 24.96], [-0.46, 6.02, 24.35], [0.4, 1.44, 24.35], [-1.46, 3.26, 22.72], [1.36, 4.16, 22.73], [0.41, 2.25, 22.2], [0.36, 6.03, 22.2], [-1.46, 5.05, 21.48], [3.14, 4.16, 21.5]], "largest_force_eV_per_A": 0.02}, "notes_on_the_results": {"warnings": ["Of CoS₂'s 10 moments, 1 collapsed in the joined cell. No other order was tried, and the values belong to those states."]}, "run_times": ["structure search with the learned potential PET-MAD and D3 (62 atoms): 118 s on 16 vCPUs (AMD EPYC).", "r²SCAN+rVV10 relaxation of a slab in our DFT code, 5 runs (30 to 62 atoms): 22 to 1,740 s each on 16 vCPUs (Intel Xeon).", "r²SCAN+rVV10 single point of a slab in our DFT code, 5 runs (30 to 62 atoms): 35 to 407 s each on 16 vCPUs (Intel Xeon)."]}